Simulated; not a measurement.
{"formula": "RhCu5Zn2", "space_group": "Pbam", "property": "relaxed structure and formation energy", "method": {"name": "r²SCAN", "program": "dft", "known_error": "On alloys and other crystals with few anions or none in our tests, it missed measured formation enthalpies by 0.05 eV per atom and volumes by 1.5% on average. Its competing phases and elements may have used any of our builds. Put on one zero, their energies agreed within 0.13 meV per atom in nine of ten, but about one magnetic run in fifty ended in another state."}, "notes": ["A learned potential took the relaxation's first steps, and DFT finished it. No distortion of lower symmetry was looked for, except any that an order of spins or orbitals brings, so the crystal may be unstable against one.", "The hull is built from a list of measured and predicted phases of these elements, in the same method. Most of those were relaxed by a learned potential and then loosely by DFT, which in a few left the potential's cell as it was.", "In our tests the cohesive energies of 22 transition metals missed by 0.4 eV per atom on average, and a compound carries its elements' errors in proportion.", "The states at the Fermi level are averaged over about 0.1 eV.", "A label such as Cu1 counts that element's sites, in the structure's order.", "The formation energy is relative to fcc Rh, fcc Cu and hcp Zn.", "Our list of phases has no other structure of this formula, so none was compared."], "structure": {"cell": {"a": 5.2, "b": 10.349, "c": 3.631}, "sites": [["Rh", "2a", 0, 0, 0], ["Cu", "2c", 0, 0.5, 0], ["Cu", "4g", 0.0149, 0.2545, 0], ["Cu", "4h", 0.2378, 0.629, 0.5], ["Zn", "4h", 0.2393, 0.876, 0.5]], "relaxed_in": "r²SCAN", "before_relaxation": {"source": "a calculated one from the Alexandria database", "space_group": "Pbam", "cell": {"a": 5.268, "b": 10.483, "c": 3.693}, "sites": [["Rh", "2a", 0, 0, 0], ["Cu", "2c", 0, 0.5, 0], ["Cu", "4g", 0.0151, 0.2549, 0], ["Cu", "4h", 0.2386, 0.6287, 0.5], ["Zn", "4h", 0.2379, 0.8761, 0.5]]}}, "values": {"formation_energy_eV_per_atom": -0.136, "energy_above_hull_meV_per_atom": 44, "cohesive_energy_eV_per_atom": 3.62, "band_gap_eV": 0.0, "states_at_fermi_level_per_eV_per_atom": 0.3, "unenhanced_sommerfeld_coefficient_mJ_per_K2_per_mol_of_atoms": 0.7, "density_g_per_cm3": 9.37, "volume_Å3_per_atom": 12.21, "magnetic_order": "none", "dimensions_of_bonding": 3, "is_polar": false, "nearest_neighbours_Å": {"Cu–Cu": 2.54, "Rh–Zn": 2.55}, "neighbours": {"Rh": "4 Zn at 2.55 Å and 8 Cu (2 at 2.60 and 6 at 2.63 Å) [cuboctahedron]", "Cu1": "6 Cu (2 at 2.54 and 4 at 2.57 Å), 2 Rh at 2.60 Å and 4 Zn at 2.60 Å [cuboctahedron]", "Cu2": "7 Cu at 2.54 to 2.60 Å, 4 Zn (2 at 2.55 and 2 at 2.62 Å) and 1 Rh at 2.63 Å [cuboctahedron]", "Cu3": "6 Cu (2 at 2.55, 2 at 2.57 and 2 at 2.58 Å), 4 Zn at 2.56 to 2.62 Å and 2 Rh at 2.63 Å [cuboctahedron]", "Zn": "2 Rh at 2.55 Å and 10 Cu at 2.55 to 2.62 Å [cuboctahedron]"}, "shortest_distances_of_other_pairs_Å": {"Zn–Zn": 3.58, "Rh–Rh": 3.63}, "lowest_mixture_of_other_formulas": [{"formula": "RhCuZn2", "space_group": "P4/mmm", "share_of_atoms": 0.5, "formation_energy_eV_per_atom": -0.36, "structure_is_from": "OQMD"}, {"formula": "Cu", "share_of_atoms": 0.5}], "energy_above_that_mixture_meV_per_atom": 44}, "notes_on_the_results": {"notes": ["No lower state came from starting with parallel or opposed spins.", "Its electrons could fill whole bands, but these overlap the next by at least 1.23 eV."]}, "run_times": {"relaxation_and_ground_state": ["The learned potential PET-MAD, first guess at the structure, which DFT may not use (16 atoms): 16 s on 4 vCPUs (AMD EPYC).", "r²SCAN single point, 3 runs (16 atoms): from 22 s (192 k-points, light settings) to 28 s (180 k-points, light settings) on 4 vCPUs (Intel Xeon), summing to 77 s.", "r²SCAN single point, 9 runs: from 8 s (16 atoms, 180 k-points, spin-polarised, light settings) to 40 s (32 atoms, 90 k-points, spin-polarised, light settings) on 16 vCPUs, summing to 3.2 min.", "r²SCAN relaxation, 2 runs (16 atoms): 17 s (448 k-points, 4 steps) and 19 s (210 k-points, 5 steps) on 16 vCPUs.", "r²SCAN single point with band energies (16 atoms, 240 k-points, bands at 228 k-points): 29 s on 16 vCPUs (Intel Xeon).", "Together these used 76 vCPU-minutes."]}}